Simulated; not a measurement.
{"formula": "Cu2ScAlO4", "space_group": "P-3m1", "property": "infrared spectrum", "method": {"name": "r²SCAN, from the harmonic vibrations at Γ and the Born charges", "program": "dft", "known_error": "In our tests of r²SCAN on 200 measured infrared and Raman lines of 41 crystals, half of the frequencies were within 1.6% and nine in ten within 7%, soft ones worst, but no intensity was compared with a measurement."}, "notes": ["By symmetry, the optical modes are 3A1g + 3Eg, seen in Raman spectra alone; and 4A2u + 4Eu, seen in infrared spectra alone.", "Only a few kinds of bond are examined in naming a mode's motion, so it may also stretch others.", "The lines are at their harmonic, transverse frequencies. Stability away from Γ wasn't calculated. Intensities are areas, averaged over directions and for a mole of the formula as it's written. A relative one has the largest as 100, and is null where symmetry forbids the line. Brackets give the direction of the field that is absorbed. Only the main shares of the kinetic energy are given.", "The remaining notes are on the crystal's structure and ground state.", "r²SCAN binds monovalent Cu in oxides too weakly against divalent Cu and the metal, by about 0.1 eV for each Cu atom in our test against measurement. So it makes Cu₂O unstable against CuO and Cu, though the real one is stable.", "r²SCAN puts Cu's and Ag's filled d levels too high, so such a compound's gap is typically 0.8 to 1.5 eV too narrow, and can close."], "values": {"infrared_active_lines": 8, "strongest_line_cm-1": 400, "its_intensity_km_per_mol": 3815, "total_intensity_km_per_mol": 5730, "highest_polar_longitudinal_frequency_cm-1": 807, "lines": [{"frequency_cm-1": 62, "symmetry": "Eu (⊥ c)", "relative_intensity": 0, "raman_active": false, "kinetic_energy": "O 44%, Sc 33%, Al 21%"}, {"frequency_cm-1": 107, "symmetry": "Eg", "relative_intensity": null, "raman_active": true, "kinetic_energy": "Cu 99%"}, {"frequency_cm-1": 149, "symmetry": "Eu (⊥ c)", "relative_intensity": 0, "raman_active": false, "kinetic_energy": "Cu 49%, Al 21%, O 17%"}, {"frequency_cm-1": 252, "symmetry": "A1g", "relative_intensity": null, "raman_active": true, "kinetic_energy": "Cu 89%"}, {"frequency_cm-1": 300, "symmetry": "A2u (∥ c)", "relative_intensity": 0, "raman_active": false, "kinetic_energy": "Sc 52%, O 24%, Al 21%"}, {"frequency_cm-1": 387, "symmetry": "Eu (⊥ c)", "relative_intensity": 0, "raman_active": false, "kinetic_energy": "O 53%, Al 31%, Sc 15%"}, {"frequency_cm-1": 395, "symmetry": "Eg", "relative_intensity": null, "raman_active": true, "kinetic_energy": "O 100%"}, {"frequency_cm-1": 400, "symmetry": "Eu (⊥ c)", "relative_intensity": 100, "raman_active": false, "kinetic_energy": "O 61%, Sc 22%, Al 16%"}, {"frequency_cm-1": 419, "symmetry": "A2u (∥ c)", "relative_intensity": 2, "raman_active": false, "kinetic_energy": "Al 42%, Cu 37%, Sc 16%"}, {"frequency_cm-1": 423, "symmetry": "Eg", "relative_intensity": null, "raman_active": true, "kinetic_energy": "O 100%"}, {"frequency_cm-1": 647, "symmetry": "A2u (∥ c)", "relative_intensity": 47, "raman_active": false, "kinetic_energy": "O 74%", "motion": "stretches Cu–O"}, {"frequency_cm-1": 727, "symmetry": "A1g", "relative_intensity": null, "raman_active": true, "kinetic_energy": "O 100%", "motion": "stretches Cu–O"}, {"frequency_cm-1": 770, "symmetry": "A1g", "relative_intensity": null, "raman_active": true, "kinetic_energy": "O 89%", "motion": "stretches Cu–O"}, {"frequency_cm-1": 771, "symmetry": "A2u (∥ c)", "relative_intensity": 0, "raman_active": false, "kinetic_energy": "O 73%, Al 17%", "motion": "stretches Cu–O"}]}, "structure": {"cell": {"a": 3.029, "c": 11.388}, "sites": [["Cu", "2d", "1/3", "2/3", 0.257], ["Sc", "1a", 0, 0, 0], ["Al", "1b", 0, 0, 0.5], ["O", "2d", "1/3", "2/3", 0.0964], ["O", "2d", "1/3", "2/3", 0.4197]], "relaxed_in": "r²SCAN", "starting_structure": "a calculated one from the Open Quantum Materials Database"}, "ground_state": {"method": "r²SCAN", "program": "dft", "energy_above_hull_meV_per_atom": 83, "magnetic_order": "none"}, "notes_on_the_results": {"notes": ["The Born charges, as means over directions and each element's atoms, are 0.88 for Cu, 3.75 for Sc, 3.26 for Al and −2.19 for O. A line's dipole needn't follow from the mean Born charges, since their principal values run from 0.60 to 1.45 for Cu and from 2.87 to 4.19 for Sc."]}, "run_times": {"this_property": ["r²SCAN DFPT Γ-point phonons, permittivity and Born charges with their ground state (8 atoms, 225 k-points, further k-points of its own for the field's response): 20 s on 16 vCPUs (Intel Xeon)."]}}